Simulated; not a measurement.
{"material": "amorphous Hf₅₇Nb₄₃ oxide", "family": "amorphous high-κ oxides", "design": {"base": "Hf", "second": "Nb", "second_percent": 43, "third": null, "third_percent": 0, "fourth": null, "fourth_percent": 0, "nitrogen": 0}, "nominal_atomic_percent": {"Hf": 17.73, "Nb": 13.37, "O": 68.9}, "method": "One cell of this glass, which learned potentials quenched from the melt and DFT then relaxed. One cell's values scatter about the glass's. Springs kept the hot anions from pairing. So fast a quench leaves more disorder than a real glass has, and the composition may really crystallise or unmix. VASP then calculated the cells in r²SCAN+rVV10 at one k-point, without spin. A cell counts as relaxed if no force is over 0.15 eV/Å. A learned potential proposes how the ions follow a strain or a field, and directions in which it slides are pinned. That can leave one cell's modulus a fifth too high. The moduli are Voigt's averages, an upper bound. Neighbours are counted within 1.32 times the cation's usual distance to its three nearest anions, and their means are over the cations. The mean bond length averages each kind of bond's median. The formation energy is from the elements' crystals and molecules, whose runs had their own cutoff and k-meshes, with no correction. The electrons' responses are plain r²SCAN's. The spectrum is of independent electrons on a finer mesh, with the empty bands raised by HSE06's shift. Tauc's line is fitted where α is 30,000 to 200,000 per cm, and no gap is given where it ends well below the cells' lowest transitions. The index is at 633 nm, from ε∞ in a finite field, with that spectrum's dispersion.", "check_against_measurements": {"summary": "Against measurements on dense films and bulk glasses of oxides and oxynitrides, this method's mean error, and its root-mean-square error in a change, were: density 1% low and 5% (45 cases); Young's modulus 18% low and 21% (29 cases); index 1% high and 3% (34 cases); dielectric constant κ 3% low and 37% (76 cases); Tauc gap 13% low and 23% (31 cases, and 1 with no value). Over amorphous materials of all sorts, they were 1% high and 2% for 50 bond lengths, and 1% high and 13% for 53 coordination numbers. No formation energy or thermal conductivity was compared.", "properties": {"density": {"bar": "met", "least_change_taken_as_resolved": "12%"}, "Young's modulus": {"bar": "missed, with an error in a change of 21% (23% among films), against a bar of 11% and 64% for predicting no change", "least_change_taken_as_resolved": "26%"}, "refractive index": {"bar": "missed, with an error in a change of 4.1% among films, against a bar of 3.5% and 19% for predicting no change", "least_change_taken_as_resolved": "7%"}, "dielectric constant κ": {"bar": "missed, with an error in a change of 37% (45% among films), against a bar of 15% and 90% for predicting no change", "least_change_taken_as_resolved": "57%"}, "Tauc gap": {"bar": "missed, with an error in a change of 23%, against a bar of 9% and 39% for predicting no change", "least_change_taken_as_resolved": "26%"}, "mean bond length": {"bar": "missed, with an error in a change of 2.7% among films, against a bar of 2% and 22% for predicting no change", "least_change_taken_as_resolved": "4%"}, "mean coordination number": {"bar": "missed, with an error in a change of 13% (15% among films), against a bar of 10% and 69% for predicting no change", "least_change_taken_as_resolved": "17%"}}}, "atoms_in_the_cell": {"Hf": 18, "Nb": 14, "O": 71}, "density_g_per_cm3": 7.061, "mean_coordination": 6.0, "mean_bond_length_angstrom": 2.05, "formation_energy_ev_per_atom": -3.293, "failures": ["It gave no elastic constants. They came out unstable, which this method's noise can cause."], "structure_from_the_learned_potential": {"cubic_cell_side_angstrom": 11.062, "positions_angstrom": {"Hf": [[2.115, 8.527, 0.512], [10.43, 0.306, 7.006], [7.552, 1.859, 5.187], [0.67, 5.173, 0.291], [4.855, 7.885, 3.056], [8.116, 9.893, 4.529], [2.453, 9.814, 8.266], [6.122, 10.903, 2.204], [0.636, 0.818, 1.474], [5.692, 0.809, 7.901], [7.186, 8.363, 0.249], [0.469, 6.247, 4.338], [9.355, 3.129, 0.935], [0.218, 2.146, 9.623], [4.532, 3.673, 5.256], [10.143, 8.291, 1.653], [8.713, 10.904, 10.179], [0.772, 6.968, 8.131]], "Nb": [[5.884, 6.33, 8.882], [4.552, 10.252, 5.241], [5.815, 2.534, 0.367], [7.916, 3.098, 8.883], [0.952, 9.786, 4.506], [8.403, 8.47, 7.937], [3.713, 3.149, 8.895], [10.97, 2.482, 4.18], [3.381, 6.779, 6.301], [3.439, 0.531, 10.812], [4.066, 5.571, 0.531], [8.191, 5.769, 2.811], [3.464, 1.874, 3.141], [8.888, 5.723, 6.582]], "O": [[10.068, 0.985, 0.072], [3.761, 0.986, 8.89], [9.63, 1.377, 8.566], [4.636, 7.273, 7.951], [2.126, 8.301, 6.959], [9.484, 9.901, 8.382], [9.221, 9.337, 3.072], [9.22, 2.8, 4.714], [9.573, 3.47, 9.875], [9.192, 8.984, 10.872], [8.974, 4.117, 7.373], [1.485, 0.876, 10.571], [2.425, 6.413, 4.71], [7.699, 2.235, 10.935], [0.332, 0.091, 3.472], [5.882, 2.403, 9.34], [10.163, 2.011, 2.414], [7.502, 10.473, 0.694], [0.323, 1.618, 5.794], [2.521, 4.636, 0.859], [3.246, 9.781, 10.229], [1.084, 0.124, 8.047], [5.237, 0.4, 0.283], [2.607, 10.346, 5.156], [1.865, 3.096, 8.826], [4.437, 0.007, 3.447], [7.104, 4.688, 9.179], [5.834, 6.769, 10.722], [4.402, 4.906, 9.338], [4.329, 6.177, 2.214], [0.416, 3.055, 0.381], [7.055, 10.929, 8.929], [4.3, 10.262, 7.205], [0.44, 4.266, 4.172], [0.669, 7.123, 0.983], [3.205, 8.615, 2.141], [4.423, 2.88, 7.195], [3.877, 3.664, 3.342], [4.721, 5.52, 5.943], [7.906, 4.034, 2.203], [2.273, 5.779, 7.39], [4.342, 8.328, 5.077], [9.673, 7.126, 8.127], [8.484, 5.454, 4.825], [7.026, 8.181, 9.212], [7.49, 0.595, 3.512], [6.648, 6.644, 3.237], [3.858, 2.574, 10.852], [0.526, 5.6, 9.489], [10.804, 6.341, 6.173], [9.976, 4.994, 1.198], [0.521, 9.791, 1.158], [8.072, 8.611, 6.137], [5.442, 1.907, 2.139], [2.8, 0.575, 1.573], [1.271, 8.47, 9.358], [1.586, 2.175, 2.945], [8.793, 0.257, 5.784], [3.597, 1.781, 4.978], [7.272, 2.159, 7.273], [6.313, 3.304, 4.797], [6.203, 9.47, 3.968], [3.158, 6.987, 10.814], [5.77, 8.897, 1.556], [6.031, 0.376, 5.86], [8.329, 7.146, 1.297], [10.846, 9.642, 5.921], [9.942, 6.692, 3.142], [5.651, 4.303, 0.629], [7.293, 6.435, 7.375], [0.77, 8.207, 3.584]]}}, "structure_relaxed_by_dft": {"cubic_cell_side_angstrom": 10.994, "positions_angstrom": {"Hf": [[2.14, 8.472, 0.47], [10.284, 0.317, 6.973], [7.401, 1.968, 5.075], [0.581, 5.116, 0.27], [4.86, 7.757, 3.021], [8.1, 9.916, 4.447], [2.463, 9.843, 8.15], [6.02, 10.801, 2.171], [0.654, 0.743, 1.482], [5.662, 0.79, 7.822], [7.125, 8.229, 0.231], [0.635, 6.137, 4.332], [9.277, 3.012, 0.964], [0.195, 2.101, 9.557], [4.278, 3.905, 5.197], [10.075, 8.212, 1.575], [8.618, 10.845, 10.139], [0.695, 7.021, 8.079]], "Nb": [[5.784, 6.311, 8.695], [4.585, 10.123, 5.241], [5.792, 2.498, 0.36], [7.865, 3.082, 8.794], [1.088, 9.677, 4.691], [8.225, 8.56, 7.862], [3.648, 3.136, 8.787], [10.875, 2.428, 4.147], [3.412, 6.74, 6.418], [3.42, 0.54, 10.745], [4.048, 5.527, 0.441], [8.253, 5.657, 2.776], [3.411, 1.934, 3.134], [8.87, 5.731, 6.544]], "O": [[10.033, 0.934, 0.053], [3.704, 0.962, 8.764], [9.491, 1.419, 8.508], [4.513, 7.454, 8.015], [2.059, 8.295, 6.813], [9.447, 9.878, 8.357], [9.269, 9.258, 3.064], [9.126, 2.841, 4.637], [9.505, 3.463, 9.862], [9.106, 8.899, 10.761], [8.962, 4.114, 7.318], [1.494, 0.871, 10.525], [2.703, 5.797, 4.865], [7.663, 2.107, 10.838], [0.561, 10.924, 3.472], [5.854, 2.357, 9.25], [10.062, 1.818, 2.427], [7.459, 10.365, 0.732], [0.305, 1.577, 5.746], [2.475, 4.608, 0.695], [3.249, 9.742, 10.113], [1.027, 0.199, 8.023], [5.237, 0.378, 0.241], [2.668, 10.424, 5.424], [1.795, 3.119, 8.764], [4.371, 0.079, 3.554], [7.046, 4.664, 9.042], [5.81, 6.638, 10.59], [4.354, 4.877, 9.254], [4.275, 6.092, 2.154], [0.379, 3.013, 0.402], [7.033, 10.744, 8.77], [4.43, 10.105, 7.215], [0.451, 4.187, 4.104], [0.705, 7.053, 0.995], [3.235, 8.557, 2.101], [4.333, 2.915, 7.103], [3.87, 3.708, 3.186], [4.837, 5.485, 6.458], [7.844, 3.899, 2.232], [2.249, 5.831, 7.529], [4.271, 8.175, 5.025], [9.569, 7.228, 7.916], [8.471, 5.462, 4.778], [6.924, 8.101, 9.145], [7.396, 0.614, 3.444], [6.664, 6.532, 3.134], [3.85, 2.538, 10.752], [0.329, 5.688, 9.448], [10.822, 6.239, 6.122], [9.866, 4.91, 1.307], [0.525, 9.677, 1.126], [7.778, 8.762, 6.106], [5.398, 1.873, 2.122], [2.828, 0.522, 1.578], [1.276, 8.522, 9.258], [1.529, 2.168, 2.855], [8.713, 0.372, 5.686], [3.366, 2.043, 4.967], [7.212, 2.167, 7.172], [6.074, 3.379, 4.822], [6.155, 9.396, 3.918], [3.19, 6.979, 10.666], [5.724, 8.792, 1.519], [5.967, 0.427, 5.777], [8.325, 7.046, 1.265], [10.676, 9.574, 5.9], [10.046, 6.657, 3.147], [5.65, 4.266, 0.584], [7.255, 6.481, 7.282], [1.213, 8.044, 3.88]]}}, "run_times": ["melt and quench on the learned potential PET-MAD-S 1.6 (with VASP's single points, to correct its pressure), 6 runs (96 to 103 atoms): 6,613 to 10,431 s each on 4 vCPUs (AMD EPYC).", "r²SCAN+rVV10 relaxation in VASP, 6 runs (96 to 103 atoms): 309 to 1,253 s each on 16 vCPUs (AMD EPYC, Intel Xeon).", "r²SCAN response to a field in VASP, 4 runs (96 to 103 atoms): 1,561 to 3,845 s each on 16 vCPUs (AMD EPYC, Intel Xeon).", "r²SCAN+rVV10 force constants in VASP, 4 runs (96 to 103 atoms): 641 to 1,507 s each on 16 vCPUs (AMD EPYC, Intel Xeon).", "r²SCAN+rVV10 elastic constants in VASP, 5 runs (96 to 103 atoms): 524 to 1,790 s each on 16 vCPUs (AMD EPYC).", "HSE06 levels in VASP, 4 runs (96 to 103 atoms): 246 to 483 s each on 16 vCPUs (AMD EPYC, Intel Xeon).", "r²SCAN optical spectrum in VASP, 4 runs (96 to 103 atoms): 748 to 1,120 s each on 16 vCPUs (AMD EPYC, Intel Xeon).", "r²SCAN+rVV10 elastic constants in VASP, with no result: 1,597 s on 16 vCPUs (AMD EPYC)."]}